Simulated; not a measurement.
{"formula": "Mg5Pt4Ge", "space_group": "P4/mmm", "property": "plasma frequency and Fermi velocity", "method": {"name": "r²SCAN", "program": "The DFT code and BoltzTraP2 26.3.1", "known_error": "In our tests on 28 metals, its plasma frequencies missed the measured ones by 13% in the median and were mostly too high, most of all in the magnets Fe and FeSn, at 1.7 and 2.6 times the measured."}, "notes": ["BoltzTraP2 interpolated the bands from 814 irreducible k-points. The sums over the Fermi surface are at 300 K, without spin–orbit coupling. The plasma frequency is Drude's, unscreened. All electrons are taken to have one mean free path λ, which isn't calculated. Correlations that make electrons heavier are left out."], "caution": "The crystal's structure or ground state is in some doubt; see the notes after the results.", "structure": {"cell": {"a": 3.211, "c": 15.554}, "sites": [["Mg", "1a", 0, 0, 0], ["Mg", "2g", 0, 0, 0.1942], ["Mg", "2g", 0, 0, 0.3877], ["Pt", "2h", 0.5, 0.5, 0.0969], ["Pt", "2h", 0.5, 0.5, 0.2934], ["Ge", "1d", 0.5, 0.5, 0.5]], "relaxed_in": "r²SCAN", "starting_structure": "a calculated one from the Alexandria database"}, "values": {"plasma_frequency_eV": 6.77, "rms_fermi_velocity_1e5_m_per_s": 9.81, "resistivity_times_mean_free_path_1e-16_ohm_m2": 11.3, "lowest_plasma_frequency_eV": 6.25, "highest_plasma_frequency_eV": 7.02, "resistivity_times_mean_free_path_along_best_axis_1e-16_ohm_m2": 10.1, "resistivity_times_mean_free_path_along_worst_axis_1e-16_ohm_m2": 14.8}, "ground_state": {"method": "r²SCAN", "program": "dft", "energy_above_hull_meV_per_atom": 77, "magnetic_order": "none"}, "notes_on_the_results": {"notes": ["The plasma frequency is 7.02 eV in the ab plane and 6.25 along c, with a root mean square of 6.77. On their own k-mesh, these sums have 0.29 states per eV and atom at the Fermi level.", "The resistivity times λ is 10.1 × 10⁻¹⁶ Ω m² in the ab plane and 14.8 along c, with a harmonic mean of 11.3.", "The remaining notes are on the crystal's structure and ground state.", "Started from a learned potential's guess instead, DFT relaxes the crystal into another form, with space group P4/mmm and 16.12 Å³ per atom, which is 32 meV per atom lower, and which the energy above the hull doesn't count."]}, "run_times": {"this_property": ["r²SCAN single point with band energies (10 atoms, 288 k-points, bands at 63 k-points): 16 s on 4 vCPUs (AMD EPYC).", "r²SCAN single point with band energies, 6 runs (10 atoms, 288 k-points): from 8 s (bands at 132 k-points) to 18 s (bands at 814 k-points) on 16 vCPUs (AMD EPYC), summing to 75 s.", "BoltzTraP2, band interpolation and Boltzmann transport, 4 runs (10 atoms): from 17 s (7 bands, 63 irreducible k-points) to 20 s (8 bands, 330 irreducible k-points) on 4 vCPUs (AMD EPYC), summing to 71 s.", "Together these used 26 vCPU-minutes."]}}